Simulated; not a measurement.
{"formula": "Ca2PdAl7", "space_group": "P-4m2", "property": "relaxed structure and formation energy", "method": {"name": "r²SCAN", "program": "dft", "known_error": "On alloys and other crystals with few anions or none in our tests, it missed measured formation enthalpies by 0.05 eV per atom and volumes by 1.5% on average. Its competing phases and elements may have used any of our builds. Put on one zero, their energies agreed within 0.13 meV per atom in nine of ten, but about one magnetic run in fifty ended in another state."}, "notes": ["A learned potential took the relaxation's first steps, and DFT finished it. No distortion of lower symmetry was looked for, except any that an order of spins or orbitals brings, so the crystal may be unstable against one.", "The hull is built from a list of measured and predicted phases of these elements, in the same method. Most of those were relaxed by a learned potential and then loosely by DFT, which in a few left the potential's cell as it was.", "In our tests the cohesive energies of 22 transition metals missed by 0.4 eV per atom on average, and a compound carries its elements' errors in proportion.", "The states at the Fermi level are averaged over about 0.1 eV.", "A label such as Al1 counts that element's sites, in the structure's order.", "The formation energy is relative to fcc Ca, fcc Pd (ferromagnetic in r²SCAN, unlike the real metal; the moments lower that metal by about 10 meV per Pd atom) and fcc Al.", "Our list of phases has no other structure of this formula, so none was compared."], "values": {"formation_energy_eV_per_atom": -0.376, "energy_above_hull_meV_per_atom": 77, "cohesive_energy_eV_per_atom": 3.72, "band_gap_eV": 0.0, "states_at_fermi_level_per_eV_per_atom": 0.31, "unenhanced_sommerfeld_coefficient_mJ_per_K2_per_mol_of_atoms": 0.73, "density_g_per_cm3": 3.09, "volume_Å3_per_atom": 20.17, "magnetic_order": "none", "dimensions_of_bonding": 3, "is_polar": false, "nearest_neighbours_Å": {"Al–Al": 2.58, "Pd–Al": 2.58, "Ca–Al": 3.23}, "neighbours": {"Ca": "14 Al at 3.23 to 3.63 Å and 2 Pd at 3.46 Å", "Pd": "8 Al (4 at 2.58 and 4 at 2.97 Å) and 4 Ca at 3.46 Å [distorted cuboctahedron]", "Al1": "4 Al at 2.58 Å, 4 Pd at 2.97 Å and 4 Ca at 3.46 Å [distorted cuboctahedron]", "Al2 and Al3": "8 Al at 2.66 to 2.97 Å and 4 Ca at 3.63 Å [distorted cuboctahedron]", "Al4": "5 Al (1 at 2.59 and 4 at 2.66 Å) and 4 Ca at 3.25 Å", "Al5": "2 Pd at 2.58 Å, 3 Al (2 at 2.58 and 1 at 2.59 Å) and 4 Ca at 3.23 Å"}, "lowest_mixture_of_other_formulas": [{"formula": "Ca2Pd3Al9", "space_group": "Cmcm", "share_of_atoms": 0.467, "formation_energy_eV_per_atom": -0.659, "structure_is_by_analogy": true}, {"formula": "CaAl2", "space_group": "Fd-3m", "share_of_atoms": 0.4, "formation_energy_eV_per_atom": -0.363, "structure_is_from": "the Materials Project"}, {"formula": "Al", "share_of_atoms": 0.133}], "energy_above_that_mixture_meV_per_atom": 77}, "structure": {"cell": {"a": 4.203, "c": 11.418}, "sites": [["Ca", "2g", 0, 0.5, 0.2412], ["Pd", "1a", 0, 0, 0], ["Al", "1b", 0.5, 0.5, 0], ["Al", "1c", 0.5, 0.5, 0.5], ["Al", "1d", 0, 0, 0.5], ["Al", "2g", 0, 0.5, 0.643], ["Al", "2g", 0, 0.5, 0.8697]], "relaxed_in": "r²SCAN", "before_relaxation": {"source": "a calculated one from the Alexandria database", "space_group": "P-4m2", "cell": {"a": 4.209, "c": 11.486}, "sites": [["Ca", "2g", 0, 0.5, 0.2437], ["Pd", "1a", 0, 0, 0], ["Al", "1b", 0.5, 0.5, 0], ["Al", "1c", 0.5, 0.5, 0.5], ["Al", "1d", 0, 0, 0.5], ["Al", "2g", 0, 0.5, 0.6426], ["Al", "2g", 0, 0.5, 0.8682]]}}, "notes_on_the_results": {"notes": ["No moments survive from a start with parallel spins."]}, "run_times": {"relaxation_and_ground_state": ["The learned potential PET-MAD, first guess at the structure, which DFT may not use (10 atoms): 18 s on 4 vCPUs (Intel Xeon).", "r²SCAN single point, 4 runs (10 atoms): from 8 s (144 k-points, light settings) to 33 s (432 k-points) on 4 vCPUs (Intel Xeon), summing to 71 s.", "r²SCAN relaxation (10 atoms, 196 k-points, 6 steps): 10 s on 16 vCPUs (AMD EPYC).", "r²SCAN single point with band energies (10 atoms, 256 k-points, bands at 121 k-points): 8 s on 16 vCPUs (AMD EPYC).", "Together these used 11 vCPU-minutes."]}}